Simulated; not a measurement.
{"formula": "Bi2W3O10(TeO3)2", "space_group": "C2/c", "property": "infrared spectrum", "method": {"name": "r²SCAN, from the harmonic vibrations at Γ and the Born charges", "program": "dft", "known_error": "In our tests of r²SCAN on 200 measured infrared and Raman lines of 41 crystals, half of the frequencies were within 1.6% and nine in ten within 7%, soft ones worst, but no intensity was compared with a measurement."}, "notes": ["By symmetry, the optical modes are 34Ag + 35Bg, seen in Raman spectra alone; and 33Au + 33Bu, seen in infrared spectra alone.", "Only a few kinds of bond are examined in naming a mode's motion, so it may also stretch others.", "The lines are at their harmonic, transverse frequencies. Stability away from Γ wasn't calculated. Intensities are areas, averaged over directions and for a mole of the formula as it's written. A relative one has the largest as 100, and is null where symmetry forbids the line. Brackets give the direction of the field that is absorbed. Only the main shares of the kinetic energy are given.", "The values leave out spin–orbit coupling.", "The remaining notes are on the crystal's structure and ground state.", "With spin–orbit coupling a gap in r²SCAN is usually too narrow, so it needn't be nearer the real one than the gap without."], "caution": "Some of these results are doubtful; see the notes after them.", "structure": {"cell": {"a": 21.457, "b": 5.57, "c": 12.953, "beta": 124.2}, "sites": [["Bi", "8f", 0.2227, 0.1726, 0.3443], ["W", "4e", 0, 0.3605, 0.25], ["W", "8f", 0.1276, 0.145, 0.9646], ["Te", "8f", 0.0936, 0.303, 0.6555], ["O", "8f", 0.0436, 0.343, 0.8763], ["O", "8f", 0.0476, 0.1548, 0.3753], ["O", "8f", 0.0848, 0.4173, 0.2391], ["O", "8f", 0.1202, 0.111, 0.794], ["O", "8f", 0.1256, 0.0644, 0.0971], ["O", "8f", 0.1964, 0.3722, 0.0295], ["O", "8f", 0.1925, 0.3943, 0.7183], ["O", "8f", 0.1953, 0.1145, 0.4909]], "relaxed_in": "r²SCAN", "starting_structure": "a calculated one from the Materials Project"}, "values": {"infrared_active_lines": 66, "strongest_line_cm-1": 691, "its_intensity_km_per_mol": 2459, "total_intensity_km_per_mol": 33268, "highest_polar_longitudinal_frequency_cm-1": 968, "lines": [{"frequency_cm-1": 37, "symmetry": "Bg", "relative_intensity": null, "raman_active": true, "kinetic_energy": "Te 32%, Bi 29%, W 28%"}, {"frequency_cm-1": 44, "symmetry": "Bu (⊥ b)", "relative_intensity": 6, "raman_active": false, "kinetic_energy": "Bi 57%, O 16%, W 15%"}, {"frequency_cm-1": 54, "symmetry": "Bg", "relative_intensity": null, "raman_active": true, "kinetic_energy": "Bi 38%, W 26%, O 20%"}, {"frequency_cm-1": 55, "symmetry": "Ag", "relative_intensity": null, "raman_active": true, "kinetic_energy": "Bi 87%"}, {"frequency_cm-1": 56, "symmetry": "Bu (⊥ b)", "relative_intensity": 2, "raman_active": false, "kinetic_energy": "Bi 34%, Te 29%, W 26%"}, {"frequency_cm-1": 56, "symmetry": "Au (∥ b)", "relative_intensity": 6, "raman_active": false, "kinetic_energy": "Bi 77%"}, {"frequency_cm-1": 61, "symmetry": "Bg", "relative_intensity": null, "raman_active": true, "kinetic_energy": "Bi 49%, W 24%, Te 16%"}, {"frequency_cm-1": 68, "symmetry": "Au (∥ b)", "relative_intensity": 0, "raman_active": false, "kinetic_energy": "Bi 59%, Te 19%"}, {"frequency_cm-1": 71, "symmetry": "Bg", "relative_intensity": null, "raman_active": true, "kinetic_energy": "W 40%, Bi 27%, Te 19%"}, {"frequency_cm-1": 72, "symmetry": "Ag", "relative_intensity": null, "raman_active": true, "kinetic_energy": "Bi 45%, Te 29%, W 16%"}, {"frequency_cm-1": 80, "symmetry": "Ag", "relative_intensity": null, "raman_active": true, "kinetic_energy": "Bi 39%, W 36%"}, {"frequency_cm-1": 84, "symmetry": "Bg", "relative_intensity": null, "raman_active": true, "kinetic_energy": "O 42%, Te 24%, Bi 22%"}, {"frequency_cm-1": 85, "symmetry": "Bu (⊥ b)", "relative_intensity": 0, "raman_active": false, "kinetic_energy": "O 48%, Te 21%, W 19%"}, {"frequency_cm-1": 88, "symmetry": "Ag", "relative_intensity": null, "raman_active": true, "kinetic_energy": "W 41%, O 35%, Te 19%"}, {"frequency_cm-1": 88, "symmetry": "Au (∥ b)", "relative_intensity": 7, "raman_active": false, "kinetic_energy": "Bi 43%, W 40%, O 17%"}, {"frequency_cm-1": 90, "symmetry": "Bu (⊥ b)", "relative_intensity": 24, "raman_active": false, "kinetic_energy": "Bi 38%, W 34%, O 21%"}, {"frequency_cm-1": 98, "symmetry": "Bg", "relative_intensity": null, "raman_active": true, "kinetic_energy": "W 37%, O 35%, Bi 24%"}, {"frequency_cm-1": 101, "symmetry": "Ag", "relative_intensity": null, "raman_active": true, "kinetic_energy": "Te 47%, W 25%, O 20%"}, {"frequency_cm-1": 102, "symmetry": "Au (∥ b)", "relative_intensity": 1, "raman_active": false, "kinetic_energy": "Te 37%, Bi 32%, O 20%"}, {"frequency_cm-1": 106, "symmetry": "Bu (⊥ b)", "relative_intensity": 7, "raman_active": false, "kinetic_energy": "O 44%, W 21%, Te 19%"}, {"frequency_cm-1": 106, "symmetry": "Ag", "relative_intensity": null, "raman_active": true, "kinetic_energy": "W 30%, O 28%, Bi 26%"}, {"frequency_cm-1": 107, "symmetry": "Bg", "relative_intensity": null, "raman_active": true, "kinetic_energy": "O 58%"}, {"frequency_cm-1": 113, "symmetry": "Au (∥ b)", "relative_intensity": 1, "raman_active": false, "kinetic_energy": "O 35%, Te 34%, W 29%"}, {"frequency_cm-1": 115, "symmetry": "Bg", "relative_intensity": null, "raman_active": true, "kinetic_energy": "Bi 33%, Te 32%, W 18%"}, {"frequency_cm-1": 118, "symmetry": "Au (∥ b)", "relative_intensity": 7, "raman_active": false, "kinetic_energy": "O 42%, W 32%, Te 21%"}, {"frequency_cm-1": 127, "symmetry": "Bu (⊥ b)", "relative_intensity": 35, "raman_active": false, "kinetic_energy": "Bi 43%, O 34%, Te 16%"}, {"frequency_cm-1": 127, "symmetry": "Bg", "relative_intensity": null, "raman_active": true, "kinetic_energy": "W 45%, O 44%"}, {"frequency_cm-1": 127, "symmetry": "Ag", "relative_intensity": null, "raman_active": true, "kinetic_energy": "O 42%, Bi 38%, W 15%"}, {"frequency_cm-1": 128, "symmetry": "Au (∥ b)", "relative_intensity": 7, "raman_active": false, "kinetic_energy": "O 40%, Te 22%, W 21%"}, {"frequency_cm-1": 132, "symmetry": "Ag", "relative_intensity": null, "raman_active": true, "kinetic_energy": "Te 48%, W 24%, O 17%"}, {"frequency_cm-1": 141, "symmetry": "Au (∥ b)", "relative_intensity": 2, "raman_active": false, "kinetic_energy": "O 40%, Te 30%, W 23%"}, {"frequency_cm-1": 142, "symmetry": "Bu (⊥ b)", "relative_intensity": 5, "raman_active": false, "kinetic_energy": "W 43%, O 22%, Bi 17%"}, {"frequency_cm-1": 147, "symmetry": "Bg", "relative_intensity": null, "raman_active": true, "kinetic_energy": "O 51%, W 28%"}, {"frequency_cm-1": 155, "symmetry": "Ag", "relative_intensity": null, "raman_active": true, "kinetic_energy": "O 41%, Te 30%, W 23%"}, {"frequency_cm-1": 157, "symmetry": "Bu (⊥ b)", "relative_intensity": 8, "raman_active": false, "kinetic_energy": "W 53%, O 32%"}, {"frequency_cm-1": 157, "symmetry": "Bg", "relative_intensity": null, "raman_active": true, "kinetic_energy": "Te 29%, O 29%, Bi 28%"}, {"frequency_cm-1": 165, "symmetry": "Ag", "relative_intensity": null, "raman_active": true, "kinetic_energy": "W 36%, O 31%, Bi 19%"}, {"frequency_cm-1": 168, "symmetry": "Bu (⊥ b)", "relative_intensity": 7, "raman_active": false, "kinetic_energy": "O 48%, Te 25%, W 23%"}, {"frequency_cm-1": 171, "symmetry": "Au (∥ b)", "relative_intensity": 0, "raman_active": false, "kinetic_energy": "W 38%, O 27%, Te 22%"}, {"frequency_cm-1": 171, "symmetry": "Bu (⊥ b)", "relative_intensity": 18, "raman_active": false, "kinetic_energy": "O 52%, Te 35%"}, {"frequency_cm-1": 187, "symmetry": "Bg", "relative_intensity": null, "raman_active": true, "kinetic_energy": "W 42%, O 39%, Te 19%"}, {"frequency_cm-1": 195, "symmetry": "Bg", "relative_intensity": null, "raman_active": true, "kinetic_energy": "O 63%, W 20%"}, {"frequency_cm-1": 197, "symmetry": "Ag", "relative_intensity": null, "raman_active": true, "kinetic_energy": "O 88%"}, {"frequency_cm-1": 197, "symmetry": "Au (∥ b)", "relative_intensity": 0, "raman_active": false, "kinetic_energy": "O 46%, Te 28%, W 19%"}, {"frequency_cm-1": 200, "symmetry": "Bg", "relative_intensity": null, "raman_active": true, "kinetic_energy": "O 44%, W 32%, Te 16%"}, {"frequency_cm-1": 204, "symmetry": "Ag", "relative_intensity": null, "raman_active": true, "kinetic_energy": "O 72%"}, {"frequency_cm-1": 204, "symmetry": "Bu (⊥ b)", "relative_intensity": 8, "raman_active": false, "kinetic_energy": "O 83%"}, {"frequency_cm-1": 207, "symmetry": "Bu (⊥ b)", "relative_intensity": 5, "raman_active": false, "kinetic_energy": "O 69%, W 18%"}, {"frequency_cm-1": 219, "symmetry": "Au (∥ b)", "relative_intensity": 1, "raman_active": false, "kinetic_energy": "O 88%"}, {"frequency_cm-1": 223, "symmetry": "Ag", "relative_intensity": null, "raman_active": true, "kinetic_energy": "O 63%, Te 21%"}, {"frequency_cm-1": 223, "symmetry": "Au (∥ b)", "relative_intensity": 0, "raman_active": false, "kinetic_energy": "O 68%, W 25%"}, {"frequency_cm-1": 232, "symmetry": "Bg", "relative_intensity": null, "raman_active": true, "kinetic_energy": "O 92%"}, {"frequency_cm-1": 233, "symmetry": "Bu (⊥ b)", "relative_intensity": 24, "raman_active": false, "kinetic_energy": "O 80%"}, {"frequency_cm-1": 238, "symmetry": "Au (∥ b)", "relative_intensity": 6, "raman_active": false, "kinetic_energy": "O 74%, W 21%"}, {"frequency_cm-1": 239, "symmetry": "Bu (⊥ b)", "relative_intensity": 13, "raman_active": false, "kinetic_energy": "O 67%, W 19%"}, {"frequency_cm-1": 240, "symmetry": "Ag", "relative_intensity": null, "raman_active": true, "kinetic_energy": "O 82%, W 16%"}, {"frequency_cm-1": 256, "symmetry": "Bg", "relative_intensity": null, "raman_active": true, "kinetic_energy": "O 81%, W 17%"}, {"frequency_cm-1": 259, "symmetry": "Bu (⊥ b)", "relative_intensity": 11, "raman_active": false, "kinetic_energy": "O 74%, W 25%"}, {"frequency_cm-1": 263, "symmetry": "Ag", "relative_intensity": null, "raman_active": true, "kinetic_energy": "O 64%, W 30%"}, {"frequency_cm-1": 263, "symmetry": "Bg", "relative_intensity": null, "raman_active": true, "kinetic_energy": "O 88%"}, {"frequency_cm-1": 267, "symmetry": "Au (∥ b)", "relative_intensity": 0, "raman_active": false, "kinetic_energy": "O 96%"}, {"frequency_cm-1": 267, "symmetry": "Bu (⊥ b)", "relative_intensity": 30, "raman_active": false, "kinetic_energy": "O 84%"}, {"frequency_cm-1": 271, "symmetry": "Bg", "relative_intensity": null, "raman_active": true, "kinetic_energy": "O 69%, W 17%"}, {"frequency_cm-1": 280, "symmetry": "Au (∥ b)", "relative_intensity": 23, "raman_active": false, "kinetic_energy": "O 80%, W 17%"}, {"frequency_cm-1": 282, "symmetry": "Ag", "relative_intensity": null, "raman_active": true, "kinetic_energy": "O 97%"}, {"frequency_cm-1": 284, "symmetry": "Bu (⊥ b)", "relative_intensity": 4, "raman_active": false, "kinetic_energy": "O 91%"}, {"frequency_cm-1": 287, "symmetry": "Ag", "relative_intensity": null, "raman_active": true, "kinetic_energy": "O 92%"}, {"frequency_cm-1": 291, "symmetry": "Au (∥ b)", "relative_intensity": 7, "raman_active": false, "kinetic_energy": "O 91%"}, {"frequency_cm-1": 310, "symmetry": "Bg", "relative_intensity": null, "raman_active": true, "kinetic_energy": "O 93%"}, {"frequency_cm-1": 314, "symmetry": "Au (∥ b)", "relative_intensity": 20, "raman_active": false, "kinetic_energy": "O 91%"}, {"frequency_cm-1": 323, "symmetry": "Bu (⊥ b)", "relative_intensity": 17, "raman_active": false, "kinetic_energy": "O 89%"}, {"frequency_cm-1": 323, "symmetry": "Ag", "relative_intensity": null, "raman_active": true, "kinetic_energy": "O 89%"}, {"frequency_cm-1": 326, "symmetry": "Bg", "relative_intensity": null, "raman_active": true, "kinetic_energy": "O 94%"}, {"frequency_cm-1": 328, "symmetry": "Ag", "relative_intensity": null, "raman_active": true, "kinetic_energy": "O 92%"}, {"frequency_cm-1": 339, "symmetry": "Au (∥ b)", "relative_intensity": 15, "raman_active": false, "kinetic_energy": "O 90%"}, {"frequency_cm-1": 340, "symmetry": "Bu (⊥ b)", "relative_intensity": 44, "raman_active": false, "kinetic_energy": "O 87%"}, {"frequency_cm-1": 347, "symmetry": "Au (∥ b)", "relative_intensity": 1, "raman_active": false, "kinetic_energy": "O 92%"}, {"frequency_cm-1": 353, "symmetry": "Bg", "relative_intensity": null, "raman_active": true, "kinetic_energy": "O 94%"}, {"frequency_cm-1": 359, "symmetry": "Bu (⊥ b)", "relative_intensity": 50, "raman_active": false, "kinetic_energy": "O 91%"}, {"frequency_cm-1": 362, "symmetry": "Ag", "relative_intensity": null, "raman_active": true, "kinetic_energy": "O 94%"}, {"frequency_cm-1": 363, "symmetry": "Ag", "relative_intensity": null, "raman_active": true, "kinetic_energy": "O 94%"}, {"frequency_cm-1": 364, "symmetry": "Au (∥ b)", "relative_intensity": 11, "raman_active": false, "kinetic_energy": "O 98%"}, {"frequency_cm-1": 369, "symmetry": "Bu (⊥ b)", "relative_intensity": 3, "raman_active": false, "kinetic_energy": "O 95%"}, {"frequency_cm-1": 371, "symmetry": "Au (∥ b)", "relative_intensity": 32, "raman_active": false, "kinetic_energy": "O 86%"}, {"frequency_cm-1": 375, "symmetry": "Bg", "relative_intensity": null, "raman_active": true, "kinetic_energy": "O 88%"}, {"frequency_cm-1": 388, "symmetry": "Ag", "relative_intensity": null, "raman_active": true, "kinetic_energy": "O 92%"}, {"frequency_cm-1": 389, "symmetry": "Bg", "relative_intensity": null, "raman_active": true, "kinetic_energy": "O 98%"}, {"frequency_cm-1": 393, "symmetry": "Bu (⊥ b)", "relative_intensity": 10, "raman_active": false, "kinetic_energy": "O 96%"}, {"frequency_cm-1": 399, "symmetry": "Bg", "relative_intensity": null, "raman_active": true, "kinetic_energy": "O 94%"}, {"frequency_cm-1": 420, "symmetry": "Ag", "relative_intensity": null, "raman_active": true, "kinetic_energy": "O 99%"}, {"frequency_cm-1": 423, "symmetry": "Au (∥ b)", "relative_intensity": 5, "raman_active": false, "kinetic_energy": "O 99%"}, {"frequency_cm-1": 426, "symmetry": "Bu (⊥ b)", "relative_intensity": 2, "raman_active": false, "kinetic_energy": "O 95%"}, {"frequency_cm-1": 432, "symmetry": "Bg", "relative_intensity": null, "raman_active": true, "kinetic_energy": "O 97%"}, {"frequency_cm-1": 435, "symmetry": "Au (∥ b)", "relative_intensity": 4, "raman_active": false, "kinetic_energy": "O 98%"}, {"frequency_cm-1": 437, "symmetry": "Ag", "relative_intensity": null, "raman_active": true, "kinetic_energy": "O 98%"}, {"frequency_cm-1": 444, "symmetry": "Bg", "relative_intensity": null, "raman_active": true, "kinetic_energy": "O 94%"}, {"frequency_cm-1": 448, "symmetry": "Ag", "relative_intensity": null, "raman_active": true, "kinetic_energy": "O 98%"}, {"frequency_cm-1": 453, "symmetry": "Bu (⊥ b)", "relative_intensity": 68, "raman_active": false, "kinetic_energy": "O 96%"}, {"frequency_cm-1": 464, "symmetry": "Au (∥ b)", "relative_intensity": 28, "raman_active": false, "kinetic_energy": "O 92%"}, {"frequency_cm-1": 473, "symmetry": "Ag", "relative_intensity": null, "raman_active": true, "kinetic_energy": "O 93%"}, {"frequency_cm-1": 487, "symmetry": "Bu (⊥ b)", "relative_intensity": 83, "raman_active": false, "kinetic_energy": "O 86%"}, {"frequency_cm-1": 502, "symmetry": "Bg", "relative_intensity": null, "raman_active": true, "kinetic_energy": "O 86%"}, {"frequency_cm-1": 517, "symmetry": "Au (∥ b)", "relative_intensity": 1, "raman_active": false, "kinetic_energy": "O 97%"}, {"frequency_cm-1": 546, "symmetry": "Bu (⊥ b)", "relative_intensity": 54, "raman_active": false, "kinetic_energy": "O 95%", "motion": "stretches W–O"}, {"frequency_cm-1": 548, "symmetry": "Au (∥ b)", "relative_intensity": 72, "raman_active": false, "kinetic_energy": "O 96%", "motion": "stretches W–O"}, {"frequency_cm-1": 573, "symmetry": "Bg", "relative_intensity": null, "raman_active": true, "kinetic_energy": "O 97%", "motion": "stretches W–O and Te–O"}, {"frequency_cm-1": 591, "symmetry": "Bu (⊥ b)", "relative_intensity": 94, "raman_active": false, "kinetic_energy": "O 96%", "motion": "stretches W–O and Te–O"}, {"frequency_cm-1": 608, "symmetry": "Ag", "relative_intensity": null, "raman_active": true, "kinetic_energy": "O 94%", "motion": "stretches W–O"}, {"frequency_cm-1": 615, "symmetry": "Bg", "relative_intensity": null, "raman_active": true, "kinetic_energy": "O 95%", "motion": "stretches W–O"}, {"frequency_cm-1": 661, "symmetry": "Au (∥ b)", "relative_intensity": 48, "raman_active": false, "kinetic_energy": "O 94%", "motion": "stretches Te–O"}, {"frequency_cm-1": 661, "symmetry": "Ag", "relative_intensity": null, "raman_active": true, "kinetic_energy": "O 94%", "motion": "stretches W–O"}, {"frequency_cm-1": 669, "symmetry": "Ag", "relative_intensity": null, "raman_active": true, "kinetic_energy": "O 95%", "motion": "stretches Te–O"}, {"frequency_cm-1": 673, "symmetry": "Bg", "relative_intensity": null, "raman_active": true, "kinetic_energy": "O 92%", "motion": "stretches Te–O"}, {"frequency_cm-1": 675, "symmetry": "Bu (⊥ b)", "relative_intensity": 61, "raman_active": false, "kinetic_energy": "O 93%", "motion": "stretches Te–O and W–O"}, {"frequency_cm-1": 687, "symmetry": "Bg", "relative_intensity": null, "raman_active": true, "kinetic_energy": "O 93%", "motion": "stretches W–O"}, {"frequency_cm-1": 691, "symmetry": "Bu (⊥ b)", "relative_intensity": 100, "raman_active": false, "kinetic_energy": "O 94%"}, {"frequency_cm-1": 708, "symmetry": "Au (∥ b)", "relative_intensity": 48, "raman_active": false, "kinetic_energy": "O 94%", "motion": "stretches W–O"}, {"frequency_cm-1": 708, "symmetry": "Ag", "relative_intensity": null, "raman_active": true, "kinetic_energy": "O 92%", "motion": "stretches W–O"}, {"frequency_cm-1": 714, "symmetry": "Au (∥ b)", "relative_intensity": 47, "raman_active": false, "kinetic_energy": "O 92%", "motion": "stretches W–O and Te–O"}, {"frequency_cm-1": 724, "symmetry": "Ag", "relative_intensity": null, "raman_active": true, "kinetic_energy": "O 94%", "motion": "stretches W–O"}, {"frequency_cm-1": 733, "symmetry": "Bu (⊥ b)", "relative_intensity": 21, "raman_active": false, "kinetic_energy": "O 93%", "motion": "stretches W–O and Te–O"}, {"frequency_cm-1": 767, "symmetry": "Au (∥ b)", "relative_intensity": 26, "raman_active": false, "kinetic_energy": "O 92%", "motion": "stretches W–O"}, {"frequency_cm-1": 769, "symmetry": "Bg", "relative_intensity": null, "raman_active": true, "kinetic_energy": "O 94%", "motion": "stretches Te–O"}, {"frequency_cm-1": 793, "symmetry": "Au (∥ b)", "relative_intensity": 0, "raman_active": false, "kinetic_energy": "O 94%", "motion": "stretches Te–O and W–O"}, {"frequency_cm-1": 805, "symmetry": "Bu (⊥ b)", "relative_intensity": 66, "raman_active": false, "kinetic_energy": "O 93%", "motion": "stretches W–O"}, {"frequency_cm-1": 810, "symmetry": "Bu (⊥ b)", "relative_intensity": 13, "raman_active": false, "kinetic_energy": "O 94%", "motion": "stretches W–O and Te–O"}, {"frequency_cm-1": 814, "symmetry": "Ag", "relative_intensity": null, "raman_active": true, "kinetic_energy": "O 93%", "motion": "stretches W–O and Te–O"}, {"frequency_cm-1": 819, "symmetry": "Bg", "relative_intensity": null, "raman_active": true, "kinetic_energy": "O 93%", "motion": "stretches W–O"}, {"frequency_cm-1": 834, "symmetry": "Bg", "relative_intensity": null, "raman_active": true, "kinetic_energy": "O 92%", "motion": "stretches W–O"}, {"frequency_cm-1": 896, "symmetry": "Ag", "relative_intensity": null, "raman_active": true, "kinetic_energy": "O 96%", "motion": "stretches W–O"}, {"frequency_cm-1": 907, "symmetry": "Au (∥ b)", "relative_intensity": 27, "raman_active": false, "kinetic_energy": "O 95%", "motion": "stretches W–O"}, {"frequency_cm-1": 943, "symmetry": "Bg", "relative_intensity": null, "raman_active": true, "kinetic_energy": "O 96%", "motion": "stretches W–O"}, {"frequency_cm-1": 945, "symmetry": "Bu (⊥ b)", "relative_intensity": 1, "raman_active": false, "kinetic_energy": "O 96%", "motion": "stretches W–O"}, {"frequency_cm-1": 967, "symmetry": "Ag", "relative_intensity": null, "raman_active": true, "kinetic_energy": "O 98%", "motion": "stretches W–O"}, {"frequency_cm-1": 968, "symmetry": "Au (∥ b)", "relative_intensity": 0, "raman_active": false, "kinetic_energy": "O 98%", "motion": "stretches W–O"}]}, "ground_state": {"method": "r²SCAN", "program": "dft", "energy_above_hull_meV_per_atom": 0, "magnetic_order": "none"}, "notes_on_the_results": {"notes": ["The second strongest line, at 591 cm⁻¹, is 94% as strong as the strongest, so a small error could make them change places.", "The Born charges, as means over directions and each element's atoms, are 5.29 for Bi, 7.35 for W, 4.42 for Te and −2.59 for O. A line's dipole needn't follow from the mean Born charges, since their principal values run from 3.23 to 5.99 for Te and from −5.77 to −0.86 for O.", "The remaining notes are on the crystal's structure and ground state.", "The ground state's band edges weren't searched for again with spin–orbit coupling, so its gap with that may be too wide.", "Without spin–orbit coupling, a wide gap in r²SCAN of an oxide of Bi is typically within about 10% of the measured edge of absorption."]}, "run_times": {"this_property": ["r²SCAN DFPT Γ-point phonons, permittivity and Born charges with their ground state (46 atoms, 24 k-points, further k-points of its own for the field's response): 3.8 min on 16 vCPUs (AMD EPYC)."]}}